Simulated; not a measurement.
{"series": "Hf0.5Zr0.5O2 with 2 Al on cation sites and 2 X on anion sites, in a cell of 32 formula units, stress-free", "what_changes": "the element X", "about": "These values are gathered from the members' own records, and the series may have further members that aren't given here. A pair of members is compared in the methods that have both. The methods disagree on it if two put it in opposite orders, each by more than any stated margin, and it's otherwise too close to tell if one is within that margin. Signs are counted likewise. A percentage is null where the mean size is within the margin. Agreement between methods doesn't show that they're right.", "quantities": [{"quantity": "the monoclinic (P2₁/c) phase's energy over the polar phase's, in meV per formula unit", "methods_and_checks": ["DFT, from structures that the learned potential PET-MAD proposed. Each semilocal functional has its own relaxations, and any other method is a single point on those of r²SCAN+rVV10. The nearest checks against measurements follow, for r²SCAN+rVV10. The tetragonal phase's energy over the monoclinic's at 0 K, against the heats of that change in hot HfO2 and ZrO2: 28% too high on 2 values (mark 30%); the change is 98% off. This missed our marks. Whether the dopants with which one lab found a high remanent polarisation (Y, La, Sr, Ba, Nd, Sm and Er) favour polar over monoclinic HfO2, at 6.25%, more than those with a low one (Al, Ga, In, Mg, Co and Ni): 42 of 42 pairs go the right way. This met our marks. The order within either group wasn't tested. Which way HfO2's phases move with more Y, Sr, Ba, Mg or Ce, against experiment: 5 of 6 go the right way. This met our marks. The wrong one is Mg's."], "members": [{"member": "F", "r²SCAN+rVV10": -37.7, "r²SCAN": -53.4, "PBEsol": -54.7, "LDA": -43.6, "HSE06": -65.5}, {"member": "Cl", "r²SCAN+rVV10": -35.2, "r²SCAN": -49.6, "PBEsol": -51.4, "LDA": -42.4, "HSE06": -60.6}, {"member": "H", "r²SCAN+rVV10": -29.4, "r²SCAN": -45.3, "PBEsol": -47.5, "LDA": -36.6, "HSE06": -58.0}], "agreement": {"margin": 2.0, "all methods": {"on_each_member's_sign": {"agree": 3, "disagree": 0}, "on_each_pair's_order": {"agree": 2, "disagree": 0, "too_close_to_tell": 1}}, "r²SCAN against r²SCAN+rVV10": {"on_each_member's_sign": {"agree": 3, "disagree": 0}, "on_each_pair's_order": {"agree": 3, "disagree": 0}, "mean_difference": -15.3, "mean_absolute_difference_as_percent_of_the_mean_size": 45.0, "mean_absolute_difference_in_changes_between_members_as_percent_of_their_mean_size": 18.1}, "PBEsol against r²SCAN+rVV10": {"on_each_member's_sign": {"agree": 3, "disagree": 0}, "on_each_pair's_order": {"agree": 3, "disagree": 0}, "mean_difference": -17.1, "mean_absolute_difference_as_percent_of_the_mean_size": 50.1, "mean_absolute_difference_in_changes_between_members_as_percent_of_their_mean_size": 22.9}, "LDA against r²SCAN+rVV10": {"on_each_member's_sign": {"agree": 3, "disagree": 0}, "on_each_pair's_order": {"agree": 2, "disagree": 0, "too_close_to_tell": 1}, "mean_difference": -6.77, "mean_absolute_difference_as_percent_of_the_mean_size": 19.8, "mean_absolute_difference_in_changes_between_members_as_percent_of_their_mean_size": 15.7}, "HSE06 against r²SCAN+rVV10": {"on_each_member's_sign": {"agree": 3, "disagree": 0}, "on_each_pair's_order": {"agree": 3, "disagree": 0}, "mean_difference": -27.3, "mean_absolute_difference_as_percent_of_the_mean_size": 80.0, "mean_absolute_difference_in_changes_between_members_as_percent_of_their_mean_size": 38.6}}}, {"quantity": "the tetragonal (P4₂/nmc) phase's energy over the polar phase's, in meV per formula unit", "methods_and_checks": ["DFT, from structures that the learned potential PET-MAD proposed. Each semilocal functional has its own relaxations, and any other method is a single point on those of r²SCAN+rVV10. The nearest checks against measurements follow, for r²SCAN+rVV10. The tetragonal phase's energy over the monoclinic's at 0 K, against the heats of that change in hot HfO2 and ZrO2: 28% too high on 2 values (mark 30%); the change is 98% off. This missed our marks. Whether the dopants with which one lab found a high remanent polarisation (Y, La, Sr, Ba, Nd, Sm and Er) favour polar over monoclinic HfO2, at 6.25%, more than those with a low one (Al, Ga, In, Mg, Co and Ni): 42 of 42 pairs go the right way. This met our marks. The order within either group wasn't tested. Which way HfO2's phases move with more Y, Sr, Ba, Mg or Ce, against experiment: 5 of 6 go the right way. This met our marks. The wrong one is Mg's."], "members": [{"member": "F", "note": "Its own record lists a doubt. Of the Hf and Zr that could have eight bonds in the tetragonal cell, fewer keep them in r²SCAN (47%) than in r²SCAN+rVV10 (80%). So that cell has distorted there, and part of the difference between the functionals is one of structure.", "r²SCAN+rVV10": 22.9, "PBEsol": 22.4, "LDA": 13.1, "HSE06": 23.2}, {"member": "Cl", "r²SCAN+rVV10": 28.2, "r²SCAN": 28.5, "PBEsol": 27.8, "LDA": 20.5, "HSE06": 27.6}, {"member": "H", "note": "Its own record lists a doubt. The cell that is listed as tetragonal is so only on average. It has distorted with the cell's own period, and only 60% of the Hf and Zr that could have eight bonds keep them. An undistorted tetragonal phase would lie higher.", "r²SCAN+rVV10": 14.0, "r²SCAN": 12.4, "PBEsol": 11.8, "LDA": 6.9, "HSE06": 11.8}]}, {"quantity": "the polar phase's gap, in eV", "methods_and_checks": ["DFT, from structures that the learned potential PET-MAD proposed. Each semilocal functional has its own relaxations, and any other method is a single point on those of r²SCAN+rVV10. The gap counts a defect's level. The nearest checks against measurements follow. The HSE06 gap, against a film of Hf0.5Zr0.5O2: 6% too high on 1 value (mark 10%). This met our marks."], "members": [{"member": "F", "r²SCAN+rVV10": 4.61, "r²SCAN": 4.62, "PBEsol": 4.07, "LDA": 4.08, "HSE06": 5.75}, {"member": "Cl", "r²SCAN+rVV10": 4.44, "r²SCAN": 4.46, "PBEsol": 3.91, "LDA": 3.91, "HSE06": 5.55}, {"member": "H", "r²SCAN+rVV10": 4.49, "r²SCAN": 4.5, "PBEsol": 3.91, "LDA": 3.86, "HSE06": 5.52}], "agreement": {"margin": 0.03, "all methods": {"on_each_member's_sign": {"agree": 3, "disagree": 0}, "on_each_pair's_order": {"agree": 2, "disagree": 1}}, "r²SCAN against r²SCAN+rVV10": {"on_each_member's_sign": {"agree": 3, "disagree": 0}, "on_each_pair's_order": {"agree": 3, "disagree": 0}, "mean_difference": 0.0133, "mean_absolute_difference_as_percent_of_the_mean_size": 0.3, "mean_absolute_difference_in_changes_between_members_as_percent_of_their_mean_size": 5.9}, "PBEsol against r²SCAN+rVV10": {"on_each_member's_sign": {"agree": 3, "disagree": 0}, "on_each_pair's_order": {"agree": 2, "disagree": 0, "too_close_to_tell": 1}, "mean_difference": -0.55, "mean_absolute_difference_as_percent_of_the_mean_size": 12.2, "mean_absolute_difference_in_changes_between_members_as_percent_of_their_mean_size": 29.4}, "LDA against r²SCAN+rVV10": {"on_each_member's_sign": {"agree": 3, "disagree": 0}, "on_each_pair's_order": {"agree": 2, "disagree": 1}, "mean_difference": -0.563, "mean_absolute_difference_as_percent_of_the_mean_size": 12.5, "mean_absolute_difference_in_changes_between_members_as_percent_of_their_mean_size": 58.8}, "HSE06 against r²SCAN+rVV10": {"on_each_member's_sign": {"agree": 3, "disagree": 0}, "on_each_pair's_order": {"agree": 2, "disagree": 0, "too_close_to_tell": 1}, "mean_difference": 1.09, "mean_absolute_difference_as_percent_of_the_mean_size": 24.2, "mean_absolute_difference_in_changes_between_members_as_percent_of_their_mean_size": 64.7}}}, {"quantity": "the barrier to uniform reversal by the tetragonal structure, in meV per formula unit", "methods_and_checks": ["DFT, from structures that the learned potential PET-MAD proposed. Each semilocal functional has its own relaxations, and any other method is a single point on those of r²SCAN+rVV10. A barrier is its top over the starting state, so it leaves out the larger climb from any lower structure on the way. Barriers have no measured values. The nearest checks against measurements follow, for r²SCAN+rVV10. The steepest slope of a uniform reversal's energy against its polarisation, on the route where it's least, against the coercive fields along c of (111) HfO2 films with Ce, Y or Zr: 7.7 times as large on 5 values (mark 50%). This missed our marks. Films switch by nuclei and moving walls."], "members": [{"member": "F", "r²SCAN+rVV10": 58.8, "r²SCAN": 56.6, "PBEsol": 56.5, "LDA": 56.1, "HSE06": 56.3}, {"member": "Cl", "note": "No value, as the reversed state relaxed to a structure nearer to the tetragonal phase."}, {"member": "H", "r²SCAN+rVV10": 52.8, "r²SCAN": 51.3, "PBEsol": 49.9, "LDA": 51.8, "HSE06": 47.5}], "agreement": {"margin": 2.0, "all methods": {"on_each_member's_sign": {"agree": 2, "disagree": 0}, "on_each_pair's_order": {"agree": 1, "disagree": 0}}, "r²SCAN against r²SCAN+rVV10": {"on_each_member's_sign": {"agree": 2, "disagree": 0}, "on_each_pair's_order": {"agree": 1, "disagree": 0}, "mean_difference": -1.85, "mean_absolute_difference_as_percent_of_the_mean_size": 3.3, "mean_absolute_difference_in_changes_between_members_as_percent_of_their_mean_size": 11.7}, "PBEsol against r²SCAN+rVV10": {"on_each_member's_sign": {"agree": 2, "disagree": 0}, "on_each_pair's_order": {"agree": 1, "disagree": 0}, "mean_difference": -2.6, "mean_absolute_difference_as_percent_of_the_mean_size": 4.7, "mean_absolute_difference_in_changes_between_members_as_percent_of_their_mean_size": 10.0}, "LDA against r²SCAN+rVV10": {"on_each_member's_sign": {"agree": 2, "disagree": 0}, "on_each_pair's_order": {"agree": 1, "disagree": 0}, "mean_difference": -1.85, "mean_absolute_difference_as_percent_of_the_mean_size": 3.3, "mean_absolute_difference_in_changes_between_members_as_percent_of_their_mean_size": 28.3}, "HSE06 against r²SCAN+rVV10": {"on_each_member's_sign": {"agree": 2, "disagree": 0}, "on_each_pair's_order": {"agree": 1, "disagree": 0}, "mean_difference": -3.9, "mean_absolute_difference_as_percent_of_the_mean_size": 7.0, "mean_absolute_difference_in_changes_between_members_as_percent_of_their_mean_size": 46.7}}}, {"quantity": "the barrier to uniform reversal across the cation planes, in meV per formula unit", "methods_and_checks": ["DFT, from structures that the learned potential PET-MAD proposed. Each semilocal functional has its own relaxations, and any other method is a single point on those of r²SCAN+rVV10. A barrier is its top over the starting state, so it leaves out the larger climb from any lower structure on the way. Barriers have no measured values. The nearest checks against measurements follow, for r²SCAN+rVV10. The steepest slope of a uniform reversal's energy against its polarisation, on the route where it's least, against the coercive fields along c of (111) HfO2 films with Ce, Y or Zr: 7.7 times as large on 5 values (mark 50%). This missed our marks. Films switch by nuclei and moving walls."], "members": [{"member": "F", "r²SCAN+rVV10": 138.4, "r²SCAN": 153.4, "PBEsol": 139.3, "LDA": 133.3, "HSE06": 170.0}, {"member": "Cl", "r²SCAN+rVV10": 132.3, "r²SCAN": 149.5, "PBEsol": 134.5, "LDA": 125.5, "HSE06": 165.1}, {"member": "H", "r²SCAN+rVV10": 159.7, "r²SCAN": 174.8, "PBEsol": 155.5, "LDA": 149.0, "HSE06": 189.9}], "agreement": {"margin": 2.0, "all methods": {"on_each_member's_sign": {"agree": 3, "disagree": 0}, "on_each_pair's_order": {"agree": 3, "disagree": 0}}, "r²SCAN against r²SCAN+rVV10": {"on_each_member's_sign": {"agree": 3, "disagree": 0}, "on_each_pair's_order": {"agree": 3, "disagree": 0}, "mean_difference": 15.8, "mean_absolute_difference_as_percent_of_the_mean_size": 11.0, "mean_absolute_difference_in_changes_between_members_as_percent_of_their_mean_size": 8.0}, "PBEsol against r²SCAN+rVV10": {"on_each_member's_sign": {"agree": 3, "disagree": 0}, "on_each_pair's_order": {"agree": 3, "disagree": 0}, "mean_difference": -0.367, "mean_absolute_difference_as_percent_of_the_mean_size": 1.7, "mean_absolute_difference_in_changes_between_members_as_percent_of_their_mean_size": 23.4}, "LDA against r²SCAN+rVV10": {"on_each_member's_sign": {"agree": 3, "disagree": 0}, "on_each_pair's_order": {"agree": 3, "disagree": 0}, "mean_difference": -7.53, "mean_absolute_difference_as_percent_of_the_mean_size": 5.3, "mean_absolute_difference_in_changes_between_members_as_percent_of_their_mean_size": 20.4}, "HSE06 against r²SCAN+rVV10": {"on_each_member's_sign": {"agree": 3, "disagree": 0}, "on_each_pair's_order": {"agree": 3, "disagree": 0}, "mean_difference": 31.5, "mean_absolute_difference_as_percent_of_the_mean_size": 22.0, "mean_absolute_difference_in_changes_between_members_as_percent_of_their_mean_size": 9.5}}}, {"quantity": "the barrier on the lowest free path found, in meV per formula unit", "methods_and_checks": ["DFT, from structures that the learned potential PET-MAD proposed. Each semilocal functional has its own relaxations, and any other method is a single point on those of r²SCAN+rVV10. A barrier is its top over the starting state, so it leaves out the larger climb from any lower structure on the way. On a free path the rows of atoms needn't reverse in step, so its barrier depends on the cell's size. The main method is r²SCAN+rVV10. The other methods have only the saddle that is highest in the main one. Barriers have no measured values. The nearest checks against measurements follow, for r²SCAN+rVV10. The steepest slope of a uniform reversal's energy against its polarisation, on the route where it's least, against the coercive fields along c of (111) HfO2 films with Ce, Y or Zr: 7.7 times as large on 5 values (mark 50%). This missed our marks. Films switch by nuclei and moving walls."], "members": [{"member": "F", "r²SCAN": 44.2, "PBEsol": 44.7, "LDA": 43.2}, {"member": "Cl", "note": "Not every route had a reversed state to search towards.", "r²SCAN+rVV10": 32.9, "r²SCAN": 29.3, "PBEsol": 31.3, "LDA": 33.8, "HSE06": 27.0}, {"member": "H", "r²SCAN+rVV10": 42.3, "r²SCAN": 40.8, "PBEsol": 40.1, "LDA": 39.0, "HSE06": 39.4}]}, {"quantity": "the polarisation that reverses by the tetragonal structure, in μC/cm²", "methods_and_checks": ["DFT, from structures that the learned potential PET-MAD proposed. Each semilocal functional has its own relaxations, and any other method is a single point on those of r²SCAN+rVV10. The nearest checks against measurements follow, for r²SCAN+rVV10. The polarisation by the tetragonal route, against spontaneous ones inferred from Y-doped HfO2 films: 12% off on 3 values (mark 20%). This met our marks. That polarisation, against √3 times the remanent one of (111) HfO2 films with Ce, Y or Zr: 2.1 times as large on 5 values (mark 20%); the changes are 46% off; 2 of 2 go the right way. This missed our marks. A remanent value counts only the part of a film that is polar and switches."], "members": [{"member": "F", "r²SCAN+rVV10": 47.5, "r²SCAN": 45.1, "PBEsol": 48.4, "LDA": 51.2}, {"member": "Cl", "note": "No value, as the reversed state relaxed to a structure nearer to the tetragonal phase."}, {"member": "H", "r²SCAN+rVV10": 45.8, "r²SCAN": 43.6, "PBEsol": 46.8, "LDA": 49.6}], "agreement": {"margin": 0.3, "all methods": {"on_each_member's_sign": {"agree": 2, "disagree": 0}, "on_each_pair's_order": {"agree": 1, "disagree": 0}}, "r²SCAN against r²SCAN+rVV10": {"on_each_member's_sign": {"agree": 2, "disagree": 0}, "on_each_pair's_order": {"agree": 1, "disagree": 0}, "mean_difference": -2.3, "mean_absolute_difference_as_percent_of_the_mean_size": 4.9, "mean_absolute_difference_in_changes_between_members_as_percent_of_their_mean_size": 11.8}, "PBEsol against r²SCAN+rVV10": {"on_each_member's_sign": {"agree": 2, "disagree": 0}, "on_each_pair's_order": {"agree": 1, "disagree": 0}, "mean_difference": 0.95, "mean_absolute_difference_as_percent_of_the_mean_size": 2.0, "mean_absolute_difference_in_changes_between_members_as_percent_of_their_mean_size": 5.9}, "LDA against r²SCAN+rVV10": {"on_each_member's_sign": {"agree": 2, "disagree": 0}, "on_each_pair's_order": {"agree": 1, "disagree": 0}, "mean_difference": 3.75, "mean_absolute_difference_as_percent_of_the_mean_size": 8.0, "mean_absolute_difference_in_changes_between_members_as_percent_of_their_mean_size": 5.9}}}, {"quantity": "the polarisation that reverses across the cation planes, in μC/cm²", "methods_and_checks": ["DFT, from structures that the learned potential PET-MAD proposed. Each semilocal functional has its own relaxations, and any other method is a single point on those of r²SCAN+rVV10. The nearest checks against measurements follow, for r²SCAN+rVV10. The polarisation by the tetragonal route, against spontaneous ones inferred from Y-doped HfO2 films: 12% off on 3 values (mark 20%). This met our marks. That polarisation, against √3 times the remanent one of (111) HfO2 films with Ce, Y or Zr: 2.1 times as large on 5 values (mark 20%); the changes are 46% off; 2 of 2 go the right way. This missed our marks. A remanent value counts only the part of a film that is polar and switches."], "members": [{"member": "F", "r²SCAN+rVV10": 71.8, "r²SCAN": 73.4, "PBEsol": 71.2, "LDA": 70.5}, {"member": "Cl", "r²SCAN+rVV10": 73.7, "r²SCAN": 76.4, "PBEsol": 73.2, "LDA": 71.6}, {"member": "H", "r²SCAN+rVV10": 73.7, "r²SCAN": 75.3, "PBEsol": 72.8, "LDA": 72.2}], "agreement": {"margin": 0.3, "all methods": {"on_each_member's_sign": {"agree": 3, "disagree": 0}, "on_each_pair's_order": {"agree": 2, "disagree": 1}}, "r²SCAN against r²SCAN+rVV10": {"on_each_member's_sign": {"agree": 3, "disagree": 0}, "on_each_pair's_order": {"agree": 2, "disagree": 0, "too_close_to_tell": 1}, "mean_difference": 1.97, "mean_absolute_difference_as_percent_of_the_mean_size": 2.7, "mean_absolute_difference_in_changes_between_members_as_percent_of_their_mean_size": 57.9}, "PBEsol against r²SCAN+rVV10": {"on_each_member's_sign": {"agree": 3, "disagree": 0}, "on_each_pair's_order": {"agree": 2, "disagree": 0, "too_close_to_tell": 1}, "mean_difference": -0.667, "mean_absolute_difference_as_percent_of_the_mean_size": 0.9, "mean_absolute_difference_in_changes_between_members_as_percent_of_their_mean_size": 21.1}, "LDA against r²SCAN+rVV10": {"on_each_member's_sign": {"agree": 3, "disagree": 0}, "on_each_pair's_order": {"agree": 2, "disagree": 0, "too_close_to_tell": 1}, "mean_difference": -1.63, "mean_absolute_difference_as_percent_of_the_mean_size": 2.2, "mean_absolute_difference_in_changes_between_members_as_percent_of_their_mean_size": 42.1}}}]}